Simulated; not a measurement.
{"series": "Core levels of the products of the adsorption of compounds of Ta on amorphous InGaZnO₄ with 6.9 OH per nm²", "what_changes": "the ligands", "about": "These values are gathered from the members' own records, and the series may have further members that aren't given here. A pair of members is compared in the methods that have both. The methods disagree on it if two put it in opposite orders, each by more than any stated margin, and it's otherwise too close to tell if one is within that margin. Signs are counted likewise. A percentage is null where the mean size is within the margin. Agreement between methods doesn't show that they're right.", "quantities": [{"quantity": "Ta 4f7/2 binding energy from the clean face's vacuum level, in eV", "methods_and_checks": ["Plane-wave PAW DFT in VASP 6.6.1, as the difference of total energies with and without a core hole, corrected on a surface for the hole's periodic images. Each functional takes the same structure, which r²SCAN+rVV10 in our DFT code relaxed, mostly from a learned potential's proposal. Each element's binding energies are tied to one measured line, so the functionals' agreement on their size shows little, and it's their changes between members that test them. The runs have a frozen core, and on our test molecules r²SCAN's 2p shifts of Al, Si, P and S were on average 6 to 7% larger than all-electron PySCF's, by up to 0.6 eV, and some metals' were off by as large a share or more. A small shift whose initial- and final-state parts nearly cancel can be off by a larger one. A member with unlike atoms of an element gives the sort that its note names. Unless the quantity names an element, that atom can be of another element from one member to the next, as the one that binds comes first. Outside metals each face has its own zero, its vacuum level, so a change of binding energy between faces includes that of their potentials, and spectra wouldn't show it as it stands. Members can differ in their site and coverage, and their own records have the known errors."], "members": [{"member": "TaCl5", "note": "4f7/2 of Ta in Cl4Ta, bonded to 4 Cl, and to 2 O of the surface; its sort is unchecked against measurements", "r²SCAN": 31.34, "HSE06": 31.45, "PBEsol": 30.67}, {"member": "Ta(NMe2)5", "note": "4f7/2 of Ta in C10H31N5Ta, bonded to 5 N, and to O of the surface; its sort is unchecked against measurements", "r²SCAN": 30.04, "HSE06": 30.08, "PBEsol": 29.46}], "agreement": {"margin": 0.1, "all methods": {"on_each_member's_sign": {"agree": 2, "disagree": 0}, "on_each_pair's_order": {"agree": 1, "disagree": 0}}, "HSE06 against r²SCAN": {"on_each_member's_sign": {"agree": 2, "disagree": 0}, "on_each_pair's_order": {"agree": 1, "disagree": 0}, "mean_difference": 0.075, "mean_absolute_difference_as_percent_of_the_mean_size": 0.2, "mean_absolute_difference_in_changes_between_members_as_percent_of_their_mean_size": 5.4}, "PBEsol against r²SCAN": {"on_each_member's_sign": {"agree": 2, "disagree": 0}, "on_each_pair's_order": {"agree": 1, "disagree": 0}, "mean_difference": -0.625, "mean_absolute_difference_as_percent_of_the_mean_size": 2.0, "mean_absolute_difference_in_changes_between_members_as_percent_of_their_mean_size": 6.9}}}, {"quantity": "shift of the named atom's line from the free molecule's, in eV", "methods_and_checks": ["Plane-wave PAW DFT in VASP 6.6.1, as the difference of total energies with and without a core hole, corrected on a surface for the hole's periodic images. Each functional takes the same structure, which r²SCAN+rVV10 in our DFT code relaxed, mostly from a learned potential's proposal. Each element's binding energies are tied to one measured line, so the functionals' agreement on their size shows little, and it's their changes between members that test them. The runs have a frozen core, and on our test molecules r²SCAN's 2p shifts of Al, Si, P and S were on average 6 to 7% larger than all-electron PySCF's, by up to 0.6 eV, and some metals' were off by as large a share or more. A small shift whose initial- and final-state parts nearly cancel can be off by a larger one. A member with unlike atoms of an element gives the sort that its note names. Unless the quantity names an element, that atom can be of another element from one member to the next, as the one that binds comes first. Outside metals each face has its own zero, its vacuum level, so a change of binding energy between faces includes that of their potentials, and spectra wouldn't show it as it stands. Members can differ in their site and coverage, and their own records have the known errors."], "members": [{"member": "TaCl5", "note": "4f7/2 of Ta in Cl4Ta, bonded to 4 Cl, and to 2 O of the surface; counted from free TaCl5's Ta bonded to 5 Cl; its sort is unchecked against measurements", "r²SCAN": -2.51, "HSE06": -2.4, "PBEsol": -2.58}, {"member": "Ta(NMe2)5", "note": "4f7/2 of Ta in C10H31N5Ta, bonded to 5 N, and to O of the surface; counted from free Ta(NMe2)5's Ta bonded to 5 N; its sort is unchecked against measurements", "r²SCAN": 0.66, "HSE06": 0.74, "PBEsol": 0.57}], "agreement": {"margin": 0.1, "all methods": {"on_each_member's_sign": {"agree": 2, "disagree": 0}, "on_each_pair's_order": {"agree": 1, "disagree": 0}}, "HSE06 against r²SCAN": {"on_each_member's_sign": {"agree": 2, "disagree": 0}, "on_each_pair's_order": {"agree": 1, "disagree": 0}, "mean_difference": 0.095, "mean_absolute_difference_as_percent_of_the_mean_size": 6.0, "mean_absolute_difference_in_changes_between_members_as_percent_of_their_mean_size": 0.9}, "PBEsol against r²SCAN": {"on_each_member's_sign": {"agree": 2, "disagree": 0}, "on_each_pair's_order": {"agree": 1, "disagree": 0}, "mean_difference": -0.08, "mean_absolute_difference_as_percent_of_the_mean_size": 5.0, "mean_absolute_difference_in_changes_between_members_as_percent_of_their_mean_size": 0.6}}}, {"quantity": "shift from the substrate's own line, of a surface atom that the species has changed, in eV", "methods_and_checks": ["Plane-wave PAW DFT in VASP 6.6.1, as the difference of total energies with and without a core hole, corrected on a surface for the hole's periodic images. Each functional takes the same structure, which r²SCAN+rVV10 in our DFT code relaxed, mostly from a learned potential's proposal. Each element's binding energies are tied to one measured line, so the functionals' agreement on their size shows little, and it's their changes between members that test them. The runs have a frozen core, and on our test molecules r²SCAN's 2p shifts of Al, Si, P and S were on average 6 to 7% larger than all-electron PySCF's, by up to 0.6 eV, and some metals' were off by as large a share or more. A small shift whose initial- and final-state parts nearly cancel can be off by a larger one. A member with unlike atoms of an element gives the sort that its note names. Unless the quantity names an element, that atom can be of another element from one member to the next, as the one that binds comes first. Outside metals each face has its own zero, its vacuum level, so a change of binding energy between faces includes that of their potentials, and spectra wouldn't show it as it stands. Members can differ in their site and coverage, and their own records have the known errors."], "members": [{"member": "TaCl5", "note": "3d5/2 of surface In bonded to 5 O, and to Cl of the species; its sort is unchecked against measurements", "r²SCAN": 0.57, "HSE06": 0.6, "PBEsol": 0.55}, {"member": "Ta(NMe2)5", "note": "1s of surface O bonded to Zn and Ga, and to Ta of the species; its sort is unchecked against measurements", "r²SCAN": 0.33, "HSE06": 0.32, "PBEsol": 0.34}], "agreement": {"margin": 0.1, "all methods": {"on_each_member's_sign": {"agree": 2, "disagree": 0}, "on_each_pair's_order": {"agree": 1, "disagree": 0}}, "HSE06 against r²SCAN": {"on_each_member's_sign": {"agree": 2, "disagree": 0}, "on_each_pair's_order": {"agree": 1, "disagree": 0}, "mean_difference": 0.01, "mean_absolute_difference_as_percent_of_the_mean_size": 4.4, "mean_absolute_difference_in_changes_between_members_as_percent_of_their_mean_size": 16.7}, "PBEsol against r²SCAN": {"on_each_member's_sign": {"agree": 2, "disagree": 0}, "on_each_pair's_order": {"agree": 1, "disagree": 0}, "mean_difference": -0.005, "mean_absolute_difference_as_percent_of_the_mean_size": 3.3, "mean_absolute_difference_in_changes_between_members_as_percent_of_their_mean_size": 12.5}}}]}